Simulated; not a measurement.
{"formula": "Sr6TeSe2S3", "space_group": "C2/m", "property": "effective masses", "method": {"name": "r²SCAN+rVV10 without spin–orbit coupling or phonons, as the bare bands' conductivity masses, averaged over each edge's carriers at 300 K", "program": "The DFT code and BoltzTraP2 26.3.1", "known_error": "In our tests against HSE06 with spin–orbit coupling, r²SCAN's mean masses were 8% off for the electrons of 12 semiconductors and 13% off for the holes of nine, which were mostly too light."}, "notes": ["A carrier's mass is the harmonic mean over directions.", "The distance to the next band is the least at one k-point, among the states within 0.1 eV of the edge.", "Spin–orbit coupling on its heavy atoms can change the masses markedly.", "Coordinates of k are in the reciprocal axes of the conventional cell.", "The remaining notes are on the crystal's structure and ground state.", "The gap in r²SCAN+rVV10 is typically 20 to 30% too narrow, by our tests.", "With spin–orbit coupling a gap in r²SCAN+rVV10 is usually too narrow, so it needn't be nearer the real one than the gap without."], "values": {"electron_mass_mₑ": 0.4, "electron_masses_by_direction_mₑ": {"along b": 0.39, "at 5° from the normal to the ab plane": 0.4, "at 5° from a": 0.42}, "electron_density_of_states_mass_mₑ": 0.94, "effective_density_of_conduction_states_at_300_K_per_cm3": 2.3e+19, "conduction_bottom_at": "zone-boundary point k = (1, 0, 0)", "distance_to_the_next_conduction_band_eV": 0.62, "hole_mass_mₑ": 0.68, "hole_masses_by_direction_mₑ": {"along b": 0.3, "along c": 1.2, "normal to the bc plane": 3.8}, "hole_density_of_states_mass_mₑ": 0.93, "effective_density_of_valence_states_at_300_K_per_cm3": 2.3e+19, "valence_top_at": "Γ", "distance_to_the_next_valence_band_eV": 0.12}, "structure": {"cell": {"a": 19.126, "b": 4.38, "c": 8.785, "beta": 103.4}, "sites": [["Sr", "4i", 0.1659, 0, 0.5874], ["Sr", "4i", 0.1728, 0, 0.0819], ["Sr", "4i", 0.4981, 0, 0.2666], ["Te", "2a", 0, 0, 0], ["Se", "4i", 0.3329, 0, 0.6651], ["S", "2c", 0, 0, 0.5], ["S", "4i", 0.3334, 0, 0.1686]], "relaxed_in": "r²SCAN+rVV10", "starting_structure": "a calculated one from the Alexandria database"}, "ground_state": {"method": "r²SCAN+rVV10", "program": "dft", "energy_above_hull_meV_per_atom": 27, "magnetic_order": "none"}, "run_times": {"this_property": ["r²SCAN+rVV10 single point with band energies, 6 runs (12 atoms, 36 k-points): from 9 s (bands at 50 k-points) to 20 s (bands at 258 k-points) on 16 vCPUs (AMD EPYC), summing to 98 s.", "BoltzTraP2, band interpolation and Boltzmann transport (12 atoms, 5 bands, 784 irreducible k-points): 22 s on 4 vCPUs (Intel Xeon).", "Together these used 28 vCPU-minutes."]}}